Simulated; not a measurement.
{"film": "amorphous In–Ga–Zn oxide (In:Ga:Zn = 3:1:1)", "defect": "one added O", "series": "Added O atoms in amorphous In–Ga–Zn oxide (In:Ga:Zn = 3:1:1), from site to site", "method": "Plane-wave PAW DFT in our DFT code, at the one k-point (¼, ¼, ¼) and at the film's own fixed lattice. r²SCAN found the structures, with the middle of a smooth cutoff at 330 eV in the searches and then at 540 eV. HSE06, DD-PBE0 and HISS are single points at those structures, at 510 eV. DD-PBE0 has 1/ε∞ = 0.26 of exact exchange, by the film's calculated ε∞, and HISS is a double range-separated hybrid. An even number of electrons was relaxed without spin, and then tested for a lower magnetic state in r²SCAN, but in the hybrids only at a peroxide's saddles with a narrow gap. \"HSE06, relaxed\" is no single point, but has each structure converged again in HSE06. At each charge DFT relaxed starting structures about the site. Where a first round of those gave a form of the wanted sort, with an even number of electrons, a learned potential proposed more. The lowest form of that sort was taken, which needn't be the lowest in the cell. Where hops were searched, it then settled, step by step, into any lower minimum that it reaches with its charge kept, either over less than 0.2 eV or, if that minimum is no hop away, by a way no higher than its lowest hop. The film wasn't annealed about it. At −2 the added O is an oxide ion like the rest, and is taken to be the one that is left over when all O are matched to the perfect film's sites by the least movement. At 0 two O are bonded, as a peroxide. The first starts lay within about 3.5 Å of the chosen O, and were followed wherever they relaxed to. The charge −1, which has one hole within 4.2 Å of the added O, was searched from their forms. A single hole counts as trapped if two atoms have at least 0.45 of its spin in r²SCAN, by Hirshfeld's moments. r²SCAN tends to spread a hole, and to distort the film too little about it. It may find none where a hybrid would, and the hybrids' single points may bind one too weakly. That, or a missed form, would make the correlation energy U too low. So a hole was also relaxed in HSE06 directly, with the metals pushed back from one O near the defect, and the spin set there. It began from r²SCAN's lowest minimum, or from the form with no hole, and r²SCAN's starts may include its result. In \"HSE06, relaxed\", levels and comparisons between sites take the lower of the two forms, unless that hole went over 4.2 Å away. Where it's over 0.1 eV the lower, those comparisons leave out the other methods' values that involve this charge, as a film's means always do. They leave out those values in every method where HSE06's hole didn't stay at the defect, and r²SCAN's lies over 0.2 eV above one that spread or went elsewhere. A formation energy has the Fermi level at the same method's conduction edge, counts O from ½O₂ at rest, and has Kumagai and Oba's correction for a charge's images. A level (q/q′) is the Fermi level at which those charges' lowest forms tie. Unless they say otherwise, levels are counted from the same method's conduction edge in the perfect cell, with its atoms at rest, so a positive one is in the band. The valence edge is that cell's highest filled level, and a level under it means that the holes would rather be in the band. Two charges' forms may lie at different places, and what is calculated from both then includes the energy of that move. The edges are from a 2×2×2 mesh through Γ. Electrons that spread over more than a quarter of the atoms are the band's, and give no value. Atoms' charges and spins, lengths and harmonic wavenumbers are r²SCAN's, the last with all but the defect's own atoms held. A free energy adds the ideal gases, those atoms' modes and an O₂'s spin states, less the chosen O's three modes for each O of the film that those atoms include or replace, and no other change in the film's vibrations or edges. To see whether the glass itself had relaxed, each of r²SCAN's forms was undone and relaxed, which can miss a gain. A form one hop away wasn't, and may include one. It's the end of a hop that was recorded, and others may end lower. In, Ga and Zn count as bonded to O, F or N within 2.65, 2.35 and 2.5 Å, and to Cl within 0.35 more. Two anions are bonded within 2.1 Å, or 2.3 with Cl. A metal's count of O leaves out an added O₂. Its bond to O is broken or made if it passes that length by 0.15 Å on both sides. Coordinates are in Å from the middle of the defect's anions, or from the O that has most of a lone hole, as are a form's distances to the chosen site and to other forms. The film's change leaves out any atom that is added or taken out, with its bonds.", "film's_making": "The film is modelled by 8 cubic, periodic and stoichiometric cells of 168 atoms, with no surface and no hydrogen of their own. A learned potential cooled each from a melt, at 10 K/ps from 1,900 to 700 K, at no pressure. r²SCAN relaxed the cells to zero pressure, though a cube keeps a shear stress of about 1 GPa, and aged them: it put a vacancy (neutral, and +2) or a proton at each O, or a hydride beside each metal atom, relaxed, undid that and relaxed again, and kept any form that was over 0.04 eV lower with no O–O or metal–metal bond. A wider search can still find lower ones. A sputtered or ALD film isn't made so, and its structure may differ.", "known_errors": "At 30 sites of ten such defects in three compositions, r²SCAN's search was repeated with up to twice the starts and other random shakes. Of their 55 forms, 51 kept their energy within 0.05 eV. The other four differed by 0.3 to 0.5 eV (20 to 35% of r²SCAN's mean gap), two each way, so a search can miss a lower form. In cells four times as large, relaxed again in r²SCAN at the lower cutoff and with no new search, 55 formation energies moved by 0.13 eV, and 39 levels by 0.12 (root mean squares; both about 9% of that gap). Those of charged added O, of two holes and of two trapped electrons moved by up to 0.5. At the same structures, 16 r²SCAN levels differed in VASP by 0.04 eV, and 47 formation energies by 0.08 (root mean squares; 3 and 6% of that gap). From each method's conduction edge, 27 two-electron levels of added O, and of N, F or Cl in an O's place, lay on average 0.60 eV higher in r²SCAN than in the RPA with G₀W₀'s edge, and 0.42 higher in HSE06 (20 and 14% of G₀W₀'s gap). DD-PBE0's and HISS's differed from the RPA's by 2 and 4% of it (root mean squares).", "lab_check": "No energy or level of this defect in an amorphous film was compared with a measurement, so those and their trends with composition are unchecked. We found no sound measured energy of a peroxide of In, Ga or Zn. In crystals, the enthalpies of making Li₂O₂, SrO₂ and BaO₂ from their metals' oxides and O₂ were compared with measured ones, at 298 K and with r²SCAN's harmonic modes. HSE06's were too high by 0.29 eV for each added O (a root mean square; 49% of their size), which misses our bar of 0.2 eV, DD-PBE0's by 49%, HISS's by 41% and r²SCAN's by 27%. HSE06's changes between metals were off by 17% of the measured changes, within our bar of 50%. HSE06's gap of amorphous InGaZnO₄ is 21% under measured ones, and DD-PBE0's and HISS's are 8 to 9% over.", "cell": {"atoms": "In42 Ga14 Zn14 O98", "side_Å": 13.01, "film's_density_g/cm³": 6.27}, "site": "cell 4, site 160, an O that was chosen at random, apart from its cell's others", "cell's_gap_eV": {"r²SCAN": 1.3, "HSE06": 2.39, "DD-PBE0": 3.17, "HISS": 3.3, "HSE06, relaxed": 2.48}, "calculated_static_permittivity_in_the_correction": 13.9, "charges": [{"charge": "0", "starting_structures": "45", "it_is": "a peroxide ion", "bonds": ["O–O at 1.488 Å"], "its_anions": [{"atom": "O", "its_metals_(and_how_many_O_each_has)": "In at 2.23 Å (6 O), In at 2.26 Å (6 O)", "Bader_charge_e": -0.72}, {"atom": "O", "its_metals_(and_how_many_O_each_has)": "In at 2.08 Å (5 O), Ga at 2.14 Å (5 O)", "Bader_charge_e": -0.7}], "from_the_chosen_site_Å": 3.29, "film's_change": {"furthest_move": "O by 0.39 Å"}, "atoms_within_3.5_Å_xyz": "O -0.57 -0.38 -0.28; O 0.57 0.38 0.28; In -0.61 1.92 1.03; In 0.06 -2.54 -0.12; In -1.52 0.85 -1.88; Ga 1.78 1.59 -1.02; O 0.63 1.19 -2.43; O 1.66 -1.90 -1.35; O -2.27 0.75 1.76; O 1.50 -2.31 1.46; O -1.67 2.58 -0.65; O 0.96 3.07 -0.14; O 3.16 0.56 -0.33; In 0.85 -1.07 -3.00; In -1.68 -1.05 2.65; O 0.12 0.20 3.35; In 3.07 -1.42 0.22; O -1.25 -1.01 -3.02; O -1.25 -2.89 1.53", "its_own_atoms'_wavenumbers_cm⁻¹": [874, 488, 430, 334, 250, 237], "formation_energy_eV": {"r²SCAN": 0.37, "HSE06": 0.52, "DD-PBE0": 0.51, "HISS": 0.45, "HSE06, relaxed": 0.52}, "to_add_for_a_free_energy_eV": {"against": "0.2 bar of O₂"}}, {"charge": "−1", "starting_structures": "16", "its_anions": [{"atom": "O", "its_metals_(and_how_many_O_each_has)": "Ga at 1.93 Å (5 O), In at 2.04 Å (4 O), In at 2.11 Å (6 O)", "Bader_charge_e": -1.2, "spin": 0.17}], "atoms_with_at_least_0.1_of_the_hole's_spin": [{"atom": "O", "its_metals_(and_how_many_O_each_has)": "Zn at 1.98 Å (4 O), Zn at 2.00 Å (4 O), In at 2.55 Å (6 O), In at 2.57 Å (6 O)", "Bader_charge_e": -0.91, "spin": 0.63, "is_the_defect's_own_atom": false}, {"atom": "O", "its_metals_(and_how_many_O_each_has)": "Ga at 1.93 Å (5 O), In at 2.04 Å (4 O), In at 2.11 Å (6 O)", "Bader_charge_e": -1.2, "spin": 0.17, "from_the_first_Å": 2.48, "is_the_defect's_own_atom": true}, {"atom": "O", "its_metals_(and_how_many_O_each_has)": "Zn at 2.03 Å (5 O), In at 2.05 Å (6 O), In at 2.12 Å (6 O)", "Bader_charge_e": -1.21, "spin": 0.12, "from_the_first_Å": 2.62, "is_the_defect's_own_atom": false}], "from_the_chosen_site_Å": 6.72, "film's_change": {"furthest_move": "O by 1.17 Å", "move_over_0.5_Å": "5 O, 2 Zn and 2 In", "bonds_broken": "2 In–O, 1 Ga–O and 3 Zn–O", "bonds_made": "4 In–O, 2 Ga–O and 2 Zn–O"}, "atoms_within_3.5_Å_xyz": "O 0.00 0.00 0.00; Ga -1.02 -0.73 1.47; In 0.52 1.79 0.82; In 0.93 -0.73 -1.76; O -1.08 0.81 -2.08; O 0.88 -0.63 2.37; O -2.61 -0.05 0.85; Zn -2.68 0.42 -0.98; O -0.75 -2.02 -1.97; O -0.69 -2.54 1.34; O 2.62 0.78 -1.52; O 0.52 2.98 -0.87; O -1.02 2.46 1.97; O 2.50 1.84 1.40", "formation_energy_eV": {"r²SCAN": 0.35, "HSE06": 0.68, "DD-PBE0": 0.34, "HISS": 0.28, "HSE06, relaxed": 0.59}, "of_which_the_images'_correction_in_r²SCAN_eV": 0.07, "the_hole_as_it_relaxed_in_HSE06_directly,_with_that_method's_lengths_and_spins": {"its_anions": [{"atom": "O", "its_metals_(and_how_many_O_each_has)": "Ga at 1.93 Å (5 O), In at 2.02 Å (4 O), In at 2.11 Å (6 O)", "spin": 0.11}], "atoms_with_at_least_0.1_of_the_hole's_spin": [{"atom": "O", "its_metals_(and_how_many_O_each_has)": "Zn at 1.99 Å (4 O), Zn at 2.02 Å (4 O), In at 2.57 Å (6 O)", "spin": 0.77, "is_the_defect's_own_atom": false}, {"atom": "O", "its_metals_(and_how_many_O_each_has)": "Ga at 1.93 Å (5 O), In at 2.02 Å (4 O), In at 2.11 Å (6 O)", "spin": 0.11, "from_the_first_Å": 2.47, "is_the_defect's_own_atom": true}], "from_the_chosen_site_Å": 6.7, "from_the_other_charges'_forms_Å": {"0": 6.4, "−2": 2.8}, "film's_change": {"furthest_move": "O by 1.21 Å", "move_over_0.5_Å": "6 O, 3 Zn and 1 In", "bonds_broken": "3 In–O, 1 Ga–O and 3 Zn–O", "bonds_made": "4 In–O, 2 Ga–O and 2 Zn–O"}, "formation_energy_eV": {"HSE06, relaxed": 0.59}}}, {"charge": "−2", "starting_structures": "39", "it_is": "an oxide ion", "its_anions": [{"atom": "O", "its_metals_(and_how_many_O_each_has)": "Ga at 1.99 Å (5 O), In at 2.13 Å (6 O), In at 2.14 Å (6 O), Ga at 2.17 Å (5 O)", "Bader_charge_e": -1.3}], "from_the_chosen_site_Å": 5.11, "film's_change": {"furthest_move": "Zn by 1.21 Å", "move_over_0.5_Å": "1 Zn, 5 O and 1 In", "bonds_broken": "3 In–O, 1 Ga–O and 2 Zn–O", "bonds_made": "4 In–O, 1 Ga–O and 1 Zn–O"}, "atoms_within_3.5_Å_xyz": "O 0.00 0.00 0.00; Ga 0.15 -1.96 -0.34; In -0.68 -0.14 2.02; In 2.01 0.71 -0.11; Ga -1.90 -0.08 -1.04; O -0.71 0.55 -2.35; O -2.46 0.17 0.78; O 2.08 -1.42 -0.61; O -0.07 -2.13 1.51; O 1.43 1.28 1.92; O -1.61 -1.89 -1.11; In -0.41 2.47 -1.85; O 1.55 2.56 -1.17; O -1.14 2.10 2.28; Zn -2.42 2.10 0.84", "its_own_atoms'_wavenumbers_cm⁻¹": [544, 464, 420], "formation_energy_eV": {"r²SCAN": -0.32, "HSE06": -0.35, "DD-PBE0": -1.04, "HISS": -1.19, "HSE06, relaxed": -0.47}, "of_which_the_images'_correction_in_r²SCAN_eV": 0.31, "to_add_for_a_free_energy_eV": {"against": "0.2 bar of O₂"}}], "between_the_charges'_forms_in_r²SCAN_Å": {"0 and −1": 6.4, "0 and −2": 6.2, "−1 and −2": 2.8}, "levels_from_the_conduction_edge_eV": {"(0/−2)": {"r²SCAN": -0.35, "HSE06": -0.44, "DD-PBE0": -0.78, "HISS": -0.82, "HSE06, relaxed": -0.5}, "(0/−1)": {"r²SCAN": -0.02, "HSE06": 0.15, "DD-PBE0": -0.18, "HISS": -0.17, "HSE06, relaxed": 0.07}, "(−1/−2)": {"r²SCAN": -0.68, "HSE06": -1.03, "DD-PBE0": -1.38, "HISS": -1.47, "HSE06, relaxed": -1.07}}, "those_levels_over_the_valence_edge_eV": {"(0/−2)": {"r²SCAN": 0.96, "HSE06": 1.95, "DD-PBE0": 2.4, "HISS": 2.48, "HSE06, relaxed": 1.98}, "(0/−1)": {"r²SCAN": 1.29, "HSE06": 2.54, "DD-PBE0": 3.0, "HISS": 3.13, "HSE06, relaxed": 2.55}, "(−1/−2)": {"r²SCAN": 0.63, "HSE06": 1.36, "DD-PBE0": 1.8, "HISS": 1.83, "HSE06, relaxed": 1.42}}, "correlation_energy_U,_the_second_electron's_level_less_the_first's_eV": {"r²SCAN": -0.66, "HSE06": -1.18, "DD-PBE0": -1.2, "HISS": -1.31, "HSE06, relaxed": -1.13}, "stablest_of_these_charges_at_the_conduction_edge,_before_any_hop": {"r²SCAN": "−2", "HSE06": "−2", "DD-PBE0": "−2", "HISS": "−2", "HSE06, relaxed": "−2"}, "those_methods_agree_on_it": true, "notes": ["At charge −2, this is the form into which it settled while its hops were searched, 0.50 eV under the first search's lowest in r²SCAN.", "At charge −1, the film doesn't go back once the defect is undone, but in r²SCAN stays 0.37 eV over where it began.", "At charge −2, the film doesn't go back once the defect is undone, but in r²SCAN stays 0.21 eV over where it began."], "note_on_the_runs": "A run of rough relaxations has up to four, with the time of all and the steps of the longest.", "run_times": ["rough r²SCAN relaxations of a search, in our DFT code, 46 runs (168 to 169 atoms): 226 to 1,956 s each on 4 vCPUs (AMD EPYC, Intel Xeon).", "relaxations with a learned potential, and not DFT, 2 runs (169 atoms): 7 s each on one shared H100.", "r²SCAN relaxation and single point, in our DFT code, 7 runs (168 to 169 atoms): 161 to 962 s each on 8 vCPUs (AMD EPYC, Intel Xeon).", "single points in HSE06, DD-PBE0, HISS, with the search for lower states, in our DFT code, 5 runs (169 atoms): 40 to 115 s each on one H100.", "HSE06 relaxation and single point, in our DFT code, 7 runs (169 atoms): 24 to 71 s each on one H100.", "r²SCAN force constants by finite differences, in our DFT code, 4 runs (168 to 169 atoms): 176 to 520 s each on 8 vCPUs (AMD EPYC, Intel Xeon).", "the molecule O₂ in each method, in our DFT code (2 atoms): 46 s on one H200.", "rough r²SCAN relaxations of a search, in our DFT code (168 atoms): 7 s on one H200.", "r²SCAN relaxation and single point, in our DFT code (168 atoms): 14 s on one H200.", "single points in HSE06, DD-PBE0, HISS, with the search for lower states, in our DFT code (168 atoms): 46 s on one H200.", "HSE06 relaxation and single point, in our DFT code (168 atoms): 28 s on one H200.", "single points in r²SCAN, HSE06, DD-PBE0, HISS, with the search for lower states, in our DFT code (168 atoms): 146 s on one H200.", "single points in HSE06, with the search for lower states, in our DFT code (168 atoms): 36 s on one H200."]}